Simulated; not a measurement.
{"formula": "Sc4ZnS2", "space_group": "Cmcm", "property": "orbital make-up of the electronic states", "method": {"name": "r²SCAN, with Löwdin's projections of the states", "program": "our DFT code", "known_error": "In our tests on 61 crystals, our DFT code and VASP agreed within 0.05 eV on a centre and 1 point on a share nine times in ten, but another choice of orbitals often changes a share by 10 to 60% of itself, and typically moves a centre by 0.1 eV, or by 0.3 for an early metal's d and 0.7 for a metal's p."}, "notes": ["Our DFT code projects the states on free atoms' orbitals, made orthogonal by Löwdin's method, and our own script averages over energy, so counts and shares are approximate.", "A shell's centre is the mean energy of the middle 80% of its filled states, over all its element's atoms, and its marks are the means around their 10% and 90% points. Its count includes its share of the bonds, so a formally empty shell has one too.", "In our tests against measurement (in arXiv:1505.05245 and arXiv:2007.11150), r²SCAN put the d states of Zn and Cd 1.6 to 3.2 eV too high.", "Energies are from the Fermi level, and states are counted down to −17 eV. A shell may have gaps between its marks, so its centre is a mean and needn't be a level. Weight in a distant band can pull a mark far out, and the centre too.", "Densities of states are of both spins, and are converged to about 5%, except beside narrow peaks and in dips. Those at the Fermi level are averaged over about 0.1 eV, so beside a steep edge they take in its tail.", "The rest of the states lies in shells that aren't named, such as most elements' outer s, or in no orbital, as between the atoms. Most metals' empty p shells aren't projected on, so their neighbours' counts and shares take in part of that weight.", "The d shell of Sc is wide enough to take in part of the neighbours' states, so its weight in the filled states and at the Fermi level can be too high."], "values": {"filled_shells": {"Sc 3d": {"electrons_per_atom": 2.0, "centre_eV": -2.11, "lower_mark_eV": -7.1, "upper_mark_eV": -0.3}, "Zn 3d": {"electrons_per_atom": 9.9, "centre_eV": -7.12, "lower_mark_eV": -7.2, "upper_mark_eV": -7.0}, "S 3p": {"electrons_per_atom": 4.7, "centre_eV": -5.43, "lower_mark_eV": -6.5, "upper_mark_eV": -4.4}}, "states_at_the_fermi_level_per_eV_per_atom": 0.73, "mean_states_per_eV_per_atom_in_ranges_from_the_fermi_level": {"−1.5 to 0 eV": 0.68, "−0.3 to 0 eV": 0.5, "0 to 0.3 eV": 0.69, "0 to 1.5 eV": 0.73}, "shares_at_the_fermi_level_percent": {"Sc 3d": 84, "S 3p": 2, "the rest": 13}, "states_at_the_fermi_level_per_eV_per_atom_of_its_element": {"Sc 3d": 1.07, "Zn 3d": 0.021, "S 3p": 0.056}}, "structure": {"cell": {"a": 3.658, "b": 11.944, "c": 12.542}, "sites": [["Sc", "4a", 0, 0, 0], ["Sc", "4c", 0, 0.4351, 0.25], ["Sc", "8f", 0, 0.2701, 0.6218], ["Zn", "4c", 0, 0.1098, 0.25], ["S", "8f", 0, 0.364, 0.0589]], "relaxed_in": "r²SCAN", "starting_structure": "a calculated one from the Alexandria database"}, "ground_state": {"method": "r²SCAN", "program": "our DFT code", "energy_above_hull_meV_per_atom": 8, "magnetic_order": "none"}, "notes_on_the_results": {"notes": ["Within 1.5 eV of the Fermi level the density of states, per eV and atom and averaged over about 0.1 eV, is highest (1.19) at the upper end of that range. Within 1.5 eV of the Fermi level it is lowest (0.39) at −0.30 eV."]}, "run_times": {"this_property": ["Our DFT code, r²SCAN single point with density of states (14 atoms, 300 k-points, 2,166-point k-mesh for the density of states): 52 s on 16 vCPUs (AMD EPYC)."]}}